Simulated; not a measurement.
{"formula": "Ti2Cr", "space_group": "Cmcm", "property": "Bader charges", "method": {"name": "r²SCAN, with Bader's analysis of the density", "program": "our DFT code", "known_error": "In our tests on over 100 crystals, our DFT code's and VASP's mean charges of an element differed by 0.01 e in the median, and by about 0.3 e at most, in perchlorates, where our DFT code's match a calculation with all the electrons."}, "notes": ["Sites are numbered by element in the order of the structure's list, and are given only where an element's atoms differ by 0.05 e or more.", "A Bader charge is not an oxidation state: in a salt it's usually smaller, and in an alloy it also counts how the atoms share the space.", "Our own script averages the atoms' charges, and gives any maximum of the density on a bond between two like atoms of a non-metal or metalloid to those atoms.", "Electrons between the atoms, as in an electride, count as an atom's unless the density has a maximum there.", "The remaining notes are on the crystal's structure and ground state.", "r²SCAN puts the magnetic metals Cr, Fe and Co too low in energy beside many of their compounds, so one that has been made can seem unstable, most of all where that element is among its competing phases.", "r²SCAN can give a metal moments that are too large, or that the real one lacks, and can choose the wrong order.", "r²SCAN's large moments on Cr made several metals' volumes over 5% too large in our tests."], "caution": "The crystal's structure or ground state is in some doubt; see the notes after the results.", "structure": {"cell": {"a": 3.19, "b": 13.687, "c": 4.512}, "sites": [["Ti", "4c", 0, 0.086, 0.25], ["Ti", "4c", 0, 0.7509, 0.25], ["Cr", "4c", 0, 0.4206, 0.25]], "relaxed_in": "r²SCAN", "starting_structure": "a calculated one from the Open Quantum Materials Database"}, "values": {"mean_charges_e": {"Ti": 0.52, "Cr": -1.04}, "charges_of_unlike_sites_e": {"Ti1": 0.59, "Ti2": 0.45}, "mean_basin_volumes_Å3": {"Ti": 14.3, "Cr": 20.6}}, "ground_state": {"method": "r²SCAN", "program": "our DFT code", "energy_above_hull_meV_per_atom": 78, "magnetic_order": "antiferromagnetic"}, "notes_on_the_results": {"notes": ["The remaining notes are on the crystal's structure and ground state.", "In its magnetic order, a distortion strains the crystal by up to 0.5% and shifts atoms by up to 0.04 Å, which is averaged out in the structure that is given."]}, "run_times": {"this_property": ["Our DFT code, r²SCAN single point with Bader charges (12 atoms, 448 k-points, spin-polarised): 52 s on 16 vCPUs (Intel Xeon)."]}}